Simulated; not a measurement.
{"formula": "V2CrPd", "space_group": "P4/mmm", "property": "Bader charges", "method": {"name": "r²SCAN, with Bader's analysis of the density", "program": "our DFT code", "known_error": "In our tests on over 100 crystals, our DFT code's and VASP's mean charges of an element differed by 0.01 e in the median, and by about 0.3 e at most, in perchlorates, where our DFT code's match a calculation with all the electrons."}, "notes": ["A Bader charge is not an oxidation state: in a salt it's usually smaller, and in an alloy it also counts how the atoms share the space.", "Our own script averages the atoms' charges, and gives any maximum of the density on a bond between two like atoms of a non-metal or metalloid to those atoms.", "Electrons between the atoms, as in an electride, count as an atom's unless the density has a maximum there.", "The remaining notes are on the crystal's structure and ground state.", "r²SCAN puts the magnetic metals Cr, Fe and Co too low in energy beside many of their compounds, so one that has been made can seem unstable, most of all where that element is among its competing phases.", "r²SCAN can give a metal moments that are too large, or that the real one lacks, and can choose the wrong order.", "r²SCAN's large moments on V made several metals' volumes over 5% too large in our tests."], "structure": {"cell": {"a": 3.009, "c": 6.059}, "sites": [["V", "2g", 0, 0, 0.229], ["Cr", "1c", 0.5, 0.5, 0], ["Pd", "1d", 0.5, 0.5, 0.5]], "relaxed_in": "r²SCAN", "starting_structure": "a calculated one from the Alexandria database"}, "values": {"mean_charges_e": {"V": 0.73, "Cr": -0.34, "Pd": -1.12}, "mean_basin_volumes_Å3": {"V": 11.2, "Cr": 13.7, "Pd": 18.8}}, "ground_state": {"method": "r²SCAN", "program": "our DFT code", "energy_above_hull_meV_per_atom": 76, "magnetic_order": "ferrimagnetic"}, "run_times": {"this_property": ["Our DFT code, r²SCAN single point with Bader charges (4 atoms, 3,888 k-points, spin-polarised): 83 s on 4 vCPUs (AMD EPYC)."]}}